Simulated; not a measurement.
{"formula": "SmRuSi", "space_group": "P4/nmm", "property": "electric field gradients and quadrupole couplings", "method": {"name": "r²SCAN", "program": "our DFT code", "known_error": "In our tests on 74 crystals, 83 quadrupole couplings of various elements lay typically 10% from the measured ones, and within 25% four times in five, though small ones can be far off."}, "notes": ["The gradients are for atoms at rest. Vzz is the tensor's principal value of largest size. A coupling is the size of eQVzz/h, for the isotope's tabulated quadrupole moment Q (Stone, IAEA, INDC(NDS)-0833, 2021).", "In our tests on five metals of lanthanides with 4f in the core, each relaxed in both codes, our DFT code's and VASP's gradients at atoms other than the lanthanide and Pt differed by up to a quarter, and small ones and their asymmetries by more.", "Any hyperfine field from the 4f moments of Sm is left out.", "The remaining notes are on the crystal's structure and ground state.", "Sm is calculated as trivalent, with its 4f electrons held in the core, so their moment and levels are left out. Its PAW file is pslibrary's, regenerated with an added f projector that was set by agreement with VASP."], "caution": "Some of these results are doubtful; see the notes after them.", "values": {"sites": {"Sm": {"Vzz_1e21_V_per_m2": null}, "Ru": {"Vzz_1e21_V_per_m2": 5.71, "asymmetry": 0.0, "Vzz_axis": "along c", "isotope": "101Ru", "quadrupole_coupling_size_MHz": 63.5, "highest_NQR_line_MHz": 19.0}, "Si": {"Vzz_1e21_V_per_m2": 0.12, "asymmetry": 0.0}}}, "structure": {"origin_choice": 2, "cell": {"a": 4.217, "c": 6.736}, "sites": [["Sm", "2c", 0.25, 0.25, 0.3189], ["Ru", "2a", 0.75, 0.25, 0], ["Si", "2c", 0.25, 0.25, 0.8216]], "relaxed_in": "r²SCAN", "starting_structure": "a measured one from the Crystallography Open Database"}, "ground_state": {"method": "r²SCAN", "program": "our DFT code", "energy_above_hull_meV_per_atom": 0, "magnetic_order_without_4f_moments": "none"}, "notes_on_the_results": {"notes": ["In 10²¹ V/m², Vzz comes out as −5.3 (asymmetry 0.00) at Sm. That isn't given as a value, since the 4f electrons are frozen as a round shell, which leaves out their own gradient.", "By Löwdin's projections, Ru's d orbitals hold 7.51 electrons, and dxy + dx²−y² − (dxz + dyz)/2 − dz² is −0.19, with z along the axis of Vzz. These counts move charge from anions to cations, so they compare only between sites with like neighbours, and to about 0.03 electron. A positive imbalance makes Vzz more positive, but uneven p orbitals, which aren't counted, often outweigh it.", "At Si, a coarser mesh of k-points may change the gradient by up to a quarter, or by 0.04 × 10²¹ V/m² where it is small.", "The remaining notes are on the crystal's structure and ground state.", "Learned potentials relaxed some other structures of this formula and put them higher, and DFT didn't calculate them, so one may still be lower."]}, "run_times": {"this_property": ["Our DFT code, r²SCAN single point with electric field gradients (6 atoms, 3,200 k-points): 6 s on 16 vCPUs (AMD EPYC).", "Our DFT code, r²SCAN single point with electric field gradients (6 atoms, 1,536 k-points): 16 s on 4 vCPUs (AMD EPYC).", "Our DFT code, r²SCAN single point (6 atoms, 720 k-points): 15 s on 4 vCPUs (AMD EPYC).", "Together these used 3.7 vCPU-minutes."]}}